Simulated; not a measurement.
{"step": "MoCl4* + BH2* → MoCl3* + BH2Cl*", "face": "Mo(110)", "about": "Part of a network of reactions for the thermal atomic layer deposition of Mo on itself. The slab was cut from the crystal at rev-vdW-DF2's lattice (a = 3.149 Å), and is 6.7 Å thick, with its lowest 50% of atoms held. In rev-vdW-DF2's tests of this slab with Cl, CO and an adatom, a finer k-mesh than the energies' moved an energy of adsorption by up to 0.03 eV (1.5%), a wider cell (where the site was the same) by 0.02 eV (0.8%), and more held layers by 0.02 eV (0.9%), where the percentages are of those energies' mean size. ", "method": "Plane-wave PAW DFT in our DFT code. rev-vdW-DF2 made the structures and vibrations, from starts that learned potentials proposed, and r²SCAN+rVV10, optB88-vdW and RPBE are single points on those structures. optB88-vdW is close kin to rev-vdW-DF2, so their agreement shows little, and RPBE has no dispersion, so it binds large fragments too weakly. A star marks what is adsorbed. Each fragment is alone in its cell on a clean face, where a film that grows is crowded and rough. Energies are electronic, with no zero-point energy unless they say so. The slab is Mo64, with its lowest 32 atoms held, in a cell of 1.12 nm² by 22.5 Å, with a dipole correction. Its k-mesh is 2×2 shifted for structures and 3×3 for energies, which are extrapolated from a Gaussian smearing of 0.2 eV. Each energy had a search for lower electronic states. rev-vdW-DF2's also tested for a magnet, and the other methods have spin only where it found one. Wavenumbers are with the slab held still, so by the reduced mass the stretch of a bond to one of its atoms is too low, by up to about half where that atom is much the lighter. Reactants and products are each at their lowest found, and apart, from runs that aren't among those timed here. For a metal complex that any cycle doses, a whole silane, H2, O2, O3 and N2O, that is only among the forms in which it lands from the gas. Atoms count as bonded within 1.22 times the sum of their covalent radii plus 0.1 Å, and hollows of different stacking aren't told apart.", "search": "The learned potential PET-MAD began 18 scans and 40 guesses with the bonds half made, and refined the lowest, which it also tried at 24 other places. Another learned potential climbed from 32 copies of the lowest tops. DFT tried 2 of the lowest paths, and a lower one may exist. Moves between sites and conformers are taken to be faster than the step. One calculator jumped between all these structures, which is the likely cause of any warning on its trajectory's energy.", "known_errors": ["Against 15 barriers of small molecules on Ru, Rh, Ir and NiAl, derived from measurements (three are those of functionals that match molecular beams, one of them RPBE), the mean absolute error was 0.41 eV (46% of the mean size) in rev-vdW-DF2, 0.50 (55%) in r²SCAN+rVV10, 0.35 (39%) in optB88-vdW and 0.16 (18%) in RPBE. On average rev-vdW-DF2 put the 7 from the gas 0.56 eV (77%) too low, the 5 splittings on the surface 0.29 eV (31%) too low and the 3 recombinations 0.28 eV (22%) too high. In rev-vdW-DF2, 29 differences between them of over 0.2 eV (0.87 on average) were 58% off, and 86% had the right sign. So rev-vdW-DF2 missed our pass mark (0.2 eV and 25%, with differences under 50% off and 85% right in sign). RPBE met it. Trends between faces are barely tested. No measured case had a halogen, a precursor or a large ligand, or was on Mo or a silicide.", "In all 26 whole reactions that were checked against tabulated enthalpies (of metal halides, carbonyls and RuO₄), all four methods put the way from the gaseous precursor to the film too far uphill, by a mean 1.6 to 1.9 eV a molecule (47% to 57% of the mean size). Their spread doesn't show this error, and how it's shared among the steps is unknown.", "A random 162 steps were searched again on PET-MAD alone, about three times as hard and from another seed. In rev-vdW-DF2 its top was over 0.1 eV lower (about 14% of a typical barrier) in 24, and that much higher in 11. Only 10 of the lower ones were converged saddles that lead to the products, and those were at most 0.5 eV lower.", "As a test of the program alone, VASP made r²SCAN+rVV10 single points on the same structures for 1099 steps of smaller fragments without spin. Its barriers differed from our DFT code's by a mean 0.004 eV (0.6% of their mean size), and by at most 0.03."], "outcome": "On the lowest proposed path DFT couldn't converge this step's saddle, so the barrier is only an estimate, which may be too high or too low. The top is no stationary point: DFT relaxed it with its reacting coordinates held where PET-MAD's path was highest, and with springs on any other bond within the adsorbate that was about to part. ", "reaction_energy_eV": {"rev-vdW-DF2": 1.15, "r²SCAN+rVV10": 1.3, "optB88-vdW": 1.15, "RPBE": 0.85, "range": "0.45 eV, 40% of their mean size (0.15 eV without RPBE)", "signs": "agree"}, "in_rev-vdW-DF2": {"apart": {"MoCl4*": "Mo to 4 Mo; Cl to 1 Mo (×2); Cl to 3 Mo (×2)", "BH2*": "B to 4 Mo; H to 1 Mo (×2)", "MoCl3*": "Mo to 3 Mo; Cl to 2 Mo (×2)", "BH2Cl*": "B to 3 Mo; H to 1 Mo (×2); Cl to 1 Mo"}, "at_the_top": {"bonds_to_the_slab_Å": {"Mo1–Mo(s)": [2.46, 2.61, 2.62, 3.29], "Cl2–Mo(s)": [2.57], "Cl3–Mo(s)": [2.48, 2.74, 2.74], "Cl4–Mo(s)": [2.56, 2.64], "Cl5–Mo(s)": [2.56, 2.65], "B6–Mo(s)": [2.24, 2.24, 2.41], "H7–Mo(s)": [2.02], "H8–Mo(s)": [2.02]}, "own_bonds_Å": {"Mo1–Cl2": 2.99, "Mo1–Cl3": 2.86, "Mo1–Cl4": 2.52, "Mo1–Cl5": 2.52, "Cl2–B6": 2.2, "B6–H7": 1.27, "B6–H8": 1.27}, "bader_charge_e": -2.19, "bader_charges_e": {"Mo1": 0.61, "Cl2": -0.56, "Cl3": -0.6, "Cl4": -0.6, "Cl5": -0.6, "B6": 0.64, "H7": -0.53, "H8": -0.53}, "work_function_eV": {"clean": 4.84, "with_it": 4.54}, "d_band_centre_of_the_bonded_atoms_when_clean_eV": -0.21, "largest_move_of_a_slab_atom_Å": 0.24, "wavenumbers_cm-1": "249i 32i 59 76 85 93 111 117 161 173 174 191 202 226 239 255 402 437 593 714 905 1111 2017 2105", "structure_Å": "Mo1 0.00 0.00 1.91; Cl2 -2.34 1.65 2.76; Cl3 2.33 -1.65 2.10; Cl4 1.63 1.89 2.22; Cl5 -1.24 -2.17 2.22; B6 -3.87 2.73 1.62; H7 -3.63 3.90 2.04; H8 -4.89 2.11 2.04; Mo(s) 1.25 -0.89 0.00; Mo(s) 0.34 1.76 0.01; Mo(s) -1.55 -0.91 0.01; Mo(s) -2.29 1.61 0.19; Mo(s) 2.19 -3.47 0.06; Mo(s) 4.00 -0.92 0.06; Mo(s) 3.10 1.67 0.03; Mo(s) -0.54 -3.48 0.03; Mo(s) -5.12 1.70 0.07; Mo(s) -3.32 4.26 0.07"}}, "notes": ["In rev-vdW-DF2, r²SCAN+rVV10 the top lies below the reactants or the products, so the barrier is only the rise to the higher of those."], "run_times": ["a search for a fragment's poses with the learned potential PET-MAD (69 atoms): 373 s on 16 vCPUs (AMD EPYC).", "a search for a step's saddles with the learned potential PET-MAD (72 atoms): 1,256 s on 16 vCPUs (AMD EPYC).", "rev-vdW-DF2 search for a saddle and its ends in our DFT code, with the learned potential PET-MAD choosing the steps (72 atoms): 1,701 s on 16 vCPUs (AMD EPYC).", "rev-vdW-DF2 relaxation of a slab in our DFT code (64 atoms): 29 s on 16 vCPUs (AMD EPYC).", "rev-vdW-DF2 single point on a slab in our DFT code, with a search for lower electronic states, 3 runs (64 to 72 atoms): 19 to 492 s each on 16 vCPUs (AMD EPYC).", "r²SCAN+rVV10 single point on a slab in our DFT code, with a search for lower electronic states, 2 runs (64 to 72 atoms): 123 to 296 s each on 16 vCPUs (AMD EPYC).", "optB88-vdW single point on a slab in our DFT code, with a search for lower electronic states, 2 runs (64 to 72 atoms): 37 to 84 s each on 16 vCPUs (AMD EPYC).", "RPBE single point on a slab in our DFT code, with a search for lower electronic states, 2 runs (64 to 72 atoms): 32 to 48 s each on 16 vCPUs (AMD EPYC).", "searches for saddles and their ends with a learned potential, and not DFT (72 atoms): 18 s on one shared H100.", "rev-vdW-DF2 force constants of an adsorbate by finite differences in our DFT code, 2 runs (72 atoms): 428 to 525 s each on 16 vCPUs (AMD EPYC)."]}